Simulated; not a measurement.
{"formula": "Ta2O5", "space_group": "C2/c", "property": "point defect", "of": {"defect": "Er on Ta's site"}, "method": {"name": "DD-RSH-CAM supercell at one k-point, with the atoms relaxed from where r²SCAN left them after a search in PBEsol, and corrected for its size, with r²SCAN's changes of energy in a larger supercell of 168 atoms, with the 4f electrons of Er held in the core, as many as Er³⁺ has", "program": "VASP 6.6.1, with our DFT code for the band gap and the permittivities, and pydefect 0.10.1 for the correction", "known_error": "This sort of defect wasn't checked systematically, but donors' levels deeper than 0.1 eV were 0.4 eV from measured ones on average, and anion vacancies' 0.2 eV; any level at which the 4f shell of Er gains or loses an electron is missing, and so is any charge that needs one; those tests had no larger supercell and no relaxation in the hybrid. This method failed a later check on impurities of many sorts, though it would have passed without the cases in Ge. It missed 6 of 24 measured levels, and we allowed at most a fifth. With each missed one put at a band edge, it was off by 19% of the gap on average, and a guess of mid-gap by 28%. That leaves out 82 more, which it hadn't settled or hadn't been run for. Of the 17 in hosts other than Ge it missed 3, and was off by 14%, against that guess's 25%."}, "notes": ["Charges from 0 to −2 were calculated, in a supercell of 70 atoms whose images lie 9.7 Å apart. There, at one mean-value k-point, away from Γ, VASP relaxed 28 defect structures with PBEsol, and then, with r²SCAN, the best at each charge that the defect held. A relaxation stops, often at its first step in the second functional, once it is predicted to gain under 4 meV more in the first or 8 meV in the second, and that gain is counted. One that runs out of steps may have up to 50 meV left. The size correction (after Kumagai and Oba) uses a static permittivity of 20 to 47 by axis.", "VASP then relaxed the perfect cell and three of the defect's structures in DD-RSH-CAM, on the same lattice. The perfect cell's atoms moved by up to 0.07 Å, which gained 0.40 eV, and the defect's structures were given the same moves beforehand. The valence-band top is the perfect cell's highest level, moved by r²SCAN's step from its k-point to the true top. The gap of 5.71 eV is DD-RSH-CAM's by our DFT code on r²SCAN's structure, plus the 0.03 eV by which relaxing widened it at the cell's k-point. These values leave out spin–orbit coupling, which narrows the ground state's gap by 0.04 eV. DD-RSH-CAM's share of exact exchange falls from 100% at short range to 20% at long range, which is the inverse of the crystal's electronic permittivity, and is half way between at 0.3 Å. Where a band edge is made of d levels whose shell isn't full, DD-RSH-CAM's gap can be far too wide: by 1 to 3 eV in the monoxides from MnO to NiO (Liu et al., 2020, J. Phys.: Condens. Matter 32, 015502). In our tests it is 0.7 eV too wide in TiO₂, whose shell is empty, and in LiCoO₂, whose cobalt has no moment, it is 6.5 eV where HSE06 gives 4.2.", "This Er has no valence electron left to give once the defect's charge is −2, so at 0 the further holes are on the host's atoms. Only the nearest neighbours are listed, so longer bonds may be left out.", "The remaining notes are on the crystal's structure and ground state.", "In a wide-gap oxide of Ti, V, Nb, Ta, Mo or W, the gap in r²SCAN is typically 0 to 15% below the measured edge of absorption, by our tests."], "caution": "Some of these results are doubtful; see the notes after them.", "structure": {"cell": {"a": 12.82, "b": 4.867, "c": 5.534, "beta": 103.83}, "sites": [["Ta", "8f", 0.1403, 0.2463, 0.2653], ["O", "4e", 0, 0.1032, 0.25], ["O", "8f", 0.1103, 0.4452, 0.975], ["O", "8f", 0.2049, 0.0707, 0.6276]], "relaxed_in": "r²SCAN", "starting_structure": "a calculated one from the Open Quantum Materials Database"}, "values": {"host_band_gap_eV": 5.71, "stable_charges": [0, -1, -2], "further_charges_may_be_stable": true, "transition_levels": [{"charges": "0/-1", "above_valence_band_eV": 1.55, "below_conduction_band_eV": 4.15}, {"charges": "-1/-2", "above_valence_band_eV": 2.1, "below_conduction_band_eV": 3.61}], "capture_of_a_carrier": {"charge_before": -1, "captures": "electron", "zero_phonon_line_eV": 3.61, "relaxation_energy_eV": 1.81, "mean_phonon_energy_meV": 50, "huang_rhys_factor": 35.9, "classical_barrier_to_nonradiative_capture_eV": 0.45, "emission_peak_if_radiative_eV": 1.8, "emission_width_at_300_K_eV": 0.82}}, "ground_state": {"method": "r²SCAN", "program": "our DFT code", "energy_above_hull_meV_per_atom": 0, "magnetic_order": "none"}, "notes_on_the_results": {"notes": ["With r²SCAN, VASP also relaxed the states that are stable or nearly so in a larger supercell, of 168 atoms whose images lie 12.8 Å apart, and corrected them likewise. That changed their energies by +0.03 eV at 0, −0.01 eV at −1 and +0.02 eV at −2. DD-RSH-CAM wasn't run in that cell, and its energies at those charges are given the same changes.", "As the Fermi level rises through the gap, the defect's charge goes from 0 to −1, then −2. (0/−1) lies 1.55 eV above the valence-band top and 4.15 eV below the conduction-band bottom. (−1/−2) lies 2.10 eV above the valence-band top and 3.61 eV below the conduction-band bottom. No positive state was found to be stable in the gap.", "Counting from the valence-band top, the study from r²SCAN's energies, in HSE06's gap of 4.7 eV, has (0/−1) unsettled at 0.84 eV; (−1/−2) at 1.18 eV. That puts (−1/−2) 3.51 eV below HSE06's conduction-band bottom. That study's energy at a charge of −1 isn't plain r²SCAN's, whose self-interaction tends to spread a carrier. The trapped hole's energy is taken from its orbital, as calculated in the same structure without that carrier.", "At a charge of −2, it has 6 O at 2.07 to 2.32 Å, where Ta had 6 O at 1.82 to 2.15 Å. At a charge of −1, with one unpaired electron and 79% of the atoms' spin on one O, it has 6 O at 2.09 to 2.32 Å, where Ta had 6 O at 1.82 to 2.15 Å. At a charge of 0, it has 6 O at 2.05 to 2.35 Å, where Ta had 6 O at 1.82 to 2.15 Å, and lies 0.3 Å off the site, and one O atom has moved 0.7 Å off its site, and two O have formed a bond of 1.45 Å.", "The defect's own relaxation in DD-RSH-CAM gained 0.05 eV at 0, 0.05 eV at −1 and 0.03 eV at −2. With self-interaction taken out, the study in r²SCAN traps a hole 1.18 eV from the valence-band top, at a charge of −1. Methods can differ by half an eV or more on such a carrier, even on one structure.", "At a charge of −1 the defect can capture an electron from the conduction-band bottom, which frees 3.61 eV. The atoms then move, by 3.8 amu^½ Å in mass-weighted distance, and give 1.81 eV to phonons, so the emission peaks at 1.80 eV. Of that relaxation, 0.35 eV is the correction for the cell's size, mostly for the ions' polarisation beyond it. The motion and its forces are only those within the cell. By the forces that set off that motion, the phonons' mean energy is 50 meV, and so the Huang–Rhys factor is 36. That makes the band 0.71 eV wide at half its height in the cold, and 0.82 eV at 300 K. The two states' parabolas cross 0.45 eV up, which is the classical barrier to capture without light. Any error in DD-RSH-CAM's gap passes into these energies. Stiff modes rule the phonons' mean energy, so the Huang–Rhys factor is a lower bound. This isn't the light of a transition within Er's own d or f shells, which wasn't calculated. This hybrid's light wasn't checked against measurement.", "The 4f electrons of Er are held in the core, so any band edge, level or trapping that they would bring is left out. No run was made at a positive charge, since the search stops where PBEsol shows no level of the defect's own for more holes, so such a state isn't ruled out.", "The functionals r²SCAN, HSE06 and DD-RSH-CAM agree that this defect can turn negative (an acceptor level), and that it is stable at a charge of 0, −1 and −2. A level counts here however deep it is, and needn't dope the crystal. Further charges may be stable in each. Of the levels that can be compared, (−1/−2) differs most: r²SCAN, HSE06 and DD-RSH-CAM put it 25%, 24% and 37% of the way up their gaps, and differ by 13% of the gap. Levels that aren't settled in r²SCAN are left out of this comparison, and the functionals may differ more on those. These results aren't independent: each hybrid starts from r²SCAN's structures and spins and tries no other charge, and r²SCAN takes HSE06's band edges.", "Across a series of dopants on Ta's site in this crystal, r²SCAN, HSE06 and DD-RSH-CAM mostly agree on the trend of the levels that all three give as values. Among 12 dopants, 37 pairs of those levels have the same charges and lie at least 5% of the gap apart in some functional, and all three put 31 of these pairs in the same order. That leaves out any level that one of them doesn't settle, on which they may agree less. On whether a dopant can turn positive, negative, both or neither anywhere in the gap, they agree for 11 of the 12 whose stable charges all three give."]}, "run_times": {"this_property": ["Our DFT code, r²SCAN DFPT permittivity and Born charges with their ground state (14 atoms, 60 k-points, further k-points of its own for the field's response): 9 s on 16 vCPUs (Intel Xeon).", "Our DFT code, RPA@r²SCAN dielectric matrix at one q-point with its ground state (14 atoms, 6 k-points, 699 empty bands, 150 eV screening cutoff): 12 s on 16 vCPUs (AMD EPYC).", "Our DFT code, DD-RSH-CAM single point (14 atoms, 36 k-points): 28 s on 16 vCPUs (AMD EPYC).", "Our DFT code, DD-RSH-CAM's screened stand-in single point with band energies (14 atoms, 36 k-points, bands at 7 k-points): 66 s on 16 vCPUs (AMD EPYC).", "Our DFT code, r²SCAN single point (14 atoms, 60 k-points): 4 s on 4 vCPUs (AMD EPYC).", "Our DFT code, HSE06 single point with band energies (14 atoms, 36 k-points, bands at 7 k-points): 61 s on 16 vCPUs (AMD EPYC).", "Our DFT code, r²SCAN single point with band energies (14 atoms, 120 k-points, bands at 4 k-points): 8 s on 4 vCPUs (AMD EPYC).", "Our DFT code, r²SCAN DFPT Γ-point phonons, permittivity and Born charges with their ground state (14 atoms, 60 k-points, further k-points of its own for the field's response): 23 s on 16 vCPUs (AMD EPYC).", "pydefect, finite-size charge corrections, 21 runs: 2 to 6 s each on 4 vCPUs, summing to 60 s.", "Its runs, timed or not, include those on the perfect crystal, and the semilocal search for the defect's structures."]}}